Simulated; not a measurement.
{"formula": "Hf5MoN6", "space_group": "C2/m", "property": "orbital make-up of the electronic states", "method": {"name": "r²SCAN, with Löwdin's projections of the states", "program": "our DFT code", "known_error": "In our tests on 61 crystals, our DFT code and VASP agreed within 0.05 eV on a centre and 1 point on a share nine times in ten, but another choice of orbitals often changes a share by 10 to 60% of itself, and typically moves a centre by 0.1 eV, or by 0.3 for an early metal's d and 0.7 for a metal's p."}, "notes": ["Our DFT code projects the states on free atoms' orbitals, made orthogonal by Löwdin's method, and our own script averages over energy, so counts and shares are approximate.", "A shell's centre is the mean energy of the middle 80% of its filled states, over all its element's atoms, and its marks are the means around their 10% and 90% points. Its count includes its share of the bonds, so a formally empty shell has one too.", "What a shell has below the lowest energy that is counted, as in the 2s bands of N, O and F, is left out, so its count can be short.", "Energies are from the Fermi level, and states are counted down to −12 eV. A shell may have gaps between its marks, so its centre is a mean and needn't be a level. Weight in a distant band can pull a mark far out, and the centre too.", "Densities of states are of both spins, and are converged to about 5%, except beside narrow peaks and in dips. Those at the Fermi level are averaged over about 0.1 eV, so beside a steep edge they take in its tail.", "The rest of the states lies in shells that aren't named, such as most elements' outer s, or in no orbital, as between the atoms. Most metals' empty p shells aren't projected on, so their neighbours' counts and shares take in part of that weight.", "These states are calculated without spin–orbit coupling, which would split Hf 5d."], "structure": {"cell": {"a": 5.514, "b": 9.551, "c": 5.49, "beta": 109.17}, "sites": [["Hf", "2a", 0, 0, 0], ["Hf", "4g", 0, 0.3427, 0], ["Hf", "4h", 0, 0.1658, 0.5], ["Mo", "2d", 0, 0.5, 0.5], ["N", "4i", 0.2394, 0, 0.747], ["N", "8j", 0.2434, 0.1723, 0.2439]], "relaxed_in": "r²SCAN", "starting_structure": "a calculated one from the Alexandria database"}, "values": {"filled_shells": {"Hf 5d": {"electrons_per_atom": 2.3, "centre_eV": -5.24, "lower_mark_eV": -7.9, "upper_mark_eV": -0.8}, "Mo 4d": {"electrons_per_atom": 4.9, "centre_eV": -3.34, "lower_mark_eV": -7.0, "upper_mark_eV": -1.0}, "N 2p": {"electrons_per_atom": 4.1, "centre_eV": -6.1, "lower_mark_eV": -7.9, "upper_mark_eV": -3.9}}, "states_at_the_fermi_level_per_eV_per_atom": 0.37, "mean_states_per_eV_per_atom_in_ranges_from_the_fermi_level": {"−1.5 to 0 eV": 0.22, "−0.3 to 0 eV": 0.31, "0 to 0.3 eV": 0.4, "0 to 1.5 eV": 0.39}, "shares_at_the_fermi_level_percent": {"Hf 5d": 63, "N 2p": 17, "Mo 4d": 16, "the rest": 5}, "states_at_the_fermi_level_per_eV_per_atom_of_its_element": {"Hf 5d": 0.56, "Mo 4d": 0.7, "N 2p": 0.12}}, "ground_state": {"method": "r²SCAN", "program": "our DFT code", "energy_above_hull_meV_per_atom": 105, "magnetic_order": "none"}, "notes_on_the_results": {"notes": ["Within 1.5 eV of the Fermi level the density of states, per eV and atom and averaged over about 0.1 eV, is highest (0.55) at the upper end of that range. Within 1.5 eV of the Fermi level it is lowest (0.081) at −0.75 eV."]}, "run_times": {"this_property": ["Our DFT code, r²SCAN single point with density of states (12 atoms, 448 k-points, 2,548-point k-mesh for the density of states): 66 s on 16 vCPUs (AMD EPYC)."]}}